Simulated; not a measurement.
{"formula": "Ta2Ru3Ga", "space_group": "Cmmm", "property": "electric field gradients and quadrupole couplings", "method": {"name": "r²SCAN", "program": "dft", "known_error": "In our tests on 74 crystals, 83 quadrupole couplings of various elements lay typically 10% from the measured ones, and within 25% four times in five, though small ones can be far off."}, "notes": ["The gradients are for atoms at rest. Vzz is the tensor's principal value of largest size. A coupling is the size of eQVzz/h, for the isotope's tabulated quadrupole moment Q (Stone, IAEA, INDC(NDS)-0833, 2021). A site's number counts its element's sites in the structure's order.", "Spin–orbit coupling is left out, which can move the gradients at and beside Ta. In our tests it moved some heavy elements' by next to nothing, and Bi's in Bi₂Se₃ by over half."], "caution": "Some of these results are doubtful; see the notes after them.", "values": {"sites": {"Ta": {"Vzz_1e21_V_per_m2": -6.07, "asymmetry": 0.37, "isotope": "181Ta", "quadrupole_coupling_size_MHz": 466, "highest_NQR_line_MHz": 98.4}, "Ru1": {"Vzz_1e21_V_per_m2": 3.0, "asymmetry": 1.0, "isotope": "101Ru", "quadrupole_coupling_size_MHz": 33.4, "highest_NQR_line_MHz": 8.84}, "Ru2": {"Vzz_1e21_V_per_m2": -1.48, "asymmetry": 0.64, "isotope": "101Ru", "quadrupole_coupling_size_MHz": 16.5, "highest_NQR_line_MHz": 4.62}, "Ga": {"Vzz_1e21_V_per_m2": 3.03, "asymmetry": 0.31, "Vzz_axis": "along c", "isotope": "69Ga", "quadrupole_coupling_size_MHz": 12.5, "highest_NQR_line_MHz": 6.37}}}, "structure": {"cell": {"a": 4.327, "b": 13.018, "c": 3.19}, "sites": [["Ta", "4i", 0, 0.3365, 0], ["Ru", "2c", 0.5, 0, 0.5], ["Ru", "4j", 0, 0.1663, 0.5], ["Ga", "2a", 0, 0, 0]], "relaxed_in": "r²SCAN", "starting_structure": "a calculated one from the Alexandria database"}, "ground_state": {"method": "r²SCAN", "program": "dft", "energy_above_hull_meV_per_atom": 98, "magnetic_order": "none"}, "notes_on_the_results": {"notes": ["By Löwdin's projections, Ga's p orbital along the axis of Vzz holds 0.73 electrons, and the two across it 0.87 each on average. These counts move charge from anions to cations, so they compare only between sites with like neighbours, and to about 0.03 electron. In our tests an imbalance of under 0.2 electron followed the gradient poorly.", "At Ta, Ru1 and Ru2, a coarser mesh of k-points may change the gradient by up to a quarter, or by 0.04 × 10²¹ V/m² where it is small.", "Where the asymmetry is near 1, Vzz's sign and axis say little."]}, "run_times": {"this_property": ["r²SCAN single point with electric field gradients (6 atoms, 4,500 k-points): 17 s on 16 vCPUs (Intel Xeon).", "r²SCAN single point with electric field gradients (6 atoms, 2,112 k-points): 29 s on 4 vCPUs (Intel Xeon).", "r²SCAN single point (6 atoms, 972 k-points): 35 s on 4 vCPUs (Intel Xeon).", "Together these used 8.8 vCPU-minutes."]}}